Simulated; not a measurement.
{"formula": "Na2U2SiO8F2", "space_group": "I4_1/amd", "property": "relaxed structure and formation energy", "method": {"name": "r²SCAN", "program": "dft", "known_error": "On compounds of Pa to Cm in our tests, with or without rVV10, it missed over 50 measured formation enthalpies by 0.07 to 0.08 eV per atom and 147 volumes by 2.2% on average."}, "notes": ["A learned potential took the relaxation's first steps, and DFT finished it. No distortion of lower symmetry was looked for, except any that an order of spins or orbitals brings, so the crystal may be unstable against one.", "The values with spin–orbit coupling rest on a further run, with no atom moved. All the others leave it out. With Pa to Cm we haven't tested the coupling's effect on the formation energy against measurement, and it can differ much between functionals and between programs.", "The hull is built from a list of measured and predicted phases of these elements, in the same method. Most of those were relaxed by a learned potential and then loosely by DFT, which in a few left the potential's cell as it was.", "In our tests the cohesive energies of Th to Cm missed by up to 1 eV per atom.", "A label such as O1 counts that element's sites, in the structure's order.", "Our list of phases has no other structure of this formula, so none was compared.", "Uranium has no stable isotope, so this crystal is radioactive.", "Where empty 5f levels set the gap, that in r²SCAN can be far narrower than a hybrid functional's, and we haven't tested it against measurement.", "With spin–orbit coupling a gap in r²SCAN is usually too narrow, so it needn't be nearer the real one than the gap without."], "values": {"formation_energy_eV_per_atom": -3.164, "energy_above_hull_meV_per_atom": 0, "cohesive_energy_eV_per_atom": 5.98, "band_gap_eV": 2.52, "gap_is_direct": true, "least_direct_gap_eV": 2.52, "density_g_per_cm3": 5.33, "volume_Å3_per_atom": 14.88, "magnetic_order": "none", "formation_energy_with_spin_orbit_eV_per_atom": -3.182, "band_gap_with_spin_orbit_eV": 2.12, "least_direct_gap_with_spin_orbit_eV": 2.12, "dimensions_of_bonding": 3, "is_polar": false, "nearest_neighbours_Å": {"Si–O": 1.62, "U–O": 1.82, "U–F": 2.21, "Na–F": 2.3}, "neighbours": {"Na": "2 F at 2.30 Å (180° apart) and 4 O at 2.56 Å", "U": "6 O (2 at 1.82, 2 at 2.28 and 2 at 2.47 Å, the nearest two 178° apart) and 1 F at 2.21 Å [distorted UO₆F pentagonal bipyramid]", "Si": "4 O at 1.62 Å [SiO₄ tetrahedron, angles 99 to 115°]", "O1": "1 U at 1.82 Å and 2 Na at 2.56 Å", "O2": "1 Si at 1.62 Å and 2 U at 2.28 and 2.47 Å", "F": "1 U at 2.21 Å and 2 Na at 2.30 Å"}, "shortest_distances_of_other_pairs_Å": {"U–Si": 3.2, "Na–Na": 3.48, "U–U": 3.91, "Na–U": 3.99}, "lowest_mixture_of_other_formulas": [{"formula": "Na2U2O7", "space_group": "C2/m", "share_of_atoms": 0.326, "formation_energy_eV_per_atom": -3.025, "structure_is_from": "the Materials Project"}, {"formula": "Na5U2O4F9", "space_group": "C2/c", "share_of_atoms": 0.296, "formation_energy_eV_per_atom": -3.263, "structure_is_by_analogy": true}, {"formula": "SiO2", "space_group": "P3_221", "share_of_atoms": 0.2, "formation_energy_eV_per_atom": -3.021, "structure_is_from": "the Materials Project"}, {"formula": "UO3", "space_group": "I4/mmm", "share_of_atoms": 0.178, "formation_energy_eV_per_atom": -3.24, "structure_is_from": "our own calculations"}], "energy_above_that_mixture_meV_per_atom": -31}, "measured": ["Measured at an unlisted temperature: a = 6.975 Å and c = 18.310 Å (Neues Jahrbuch für Mineralogie. Monatshefte, page 253, 1999; COD 1520871). The relaxed volume is 0.2% larger. In the measured cell, the relaxed fractional coordinates put every atom within 0.05 Å of its measured place.", "Measured: volume 14.85 Å³/atom (diffraction)."], "structure": {"origin_choice": 2, "cell": {"a": 6.96, "c": 18.433}, "sites": [["Na", "8c", 0, 0, 0], ["U", "8e", 0, 0.25, 0.2014], ["Si", "4b", 0, 0.25, 0.375], ["O", "16h", 0, 0.0108, 0.7971], ["O", "16h", 0, 0.0732, 0.4324], ["F", "8e", 0, 0.25, 0.0815]], "relaxed_in": "r²SCAN", "before_relaxation": {"source": "a measured one from the Crystallography Open Database", "space_group": "I4_1/amd", "origin_choice": 2, "cell": {"a": 6.975, "c": 18.31}, "sites": [["Na", "8c", 0, 0, 0], ["U", "8e", 0, 0.25, 0.2015], ["Si", "4b", 0, 0.25, 0.375], ["O", "16h", 0, 0.0083, 0.799], ["O", "16h", 0, 0.0753, 0.4322], ["F", "8e", 0, 0.25, 0.0792]]}}, "notes_on_the_results": {"notes": ["Through its 4 O and 2 F, Na shares faces with 2 Na, and corners with 6 U. Through its 6 O and 1 F, U shares edges with 2 U and 1 Si, and corners with 6 Na and 2 Si. Through its 4 O, Si shares edges with 2 U, and corners with 4 U.", "The formation energy is relative to bcc Na, α-U, diamond Si, O₂ molecules and F₂ molecules.", "The relaxed crystal is itself among the listed phases, one from the Materials Project, and the Materials Project or the COD lists a sample in its space group.", "No moments survive from a start with parallel spins.", "The band gap is direct, at Γ."]}, "run_times": {"relaxation_and_ground_state": ["r²SCAN single point, 3 runs (30 atoms): from 19 s (16 k-points) to 59 s (32 k-points, spin-polarised) on 4 vCPUs (AMD EPYC), summing to 2.2 min.", "r²SCAN relaxation (30 atoms, 32 k-points, 6 steps): 42 s on 16 vCPUs (AMD EPYC).", "r²SCAN single point with band energies (30 atoms, 32 k-points, bands at 39 k-points): 21 s on 16 vCPUs (AMD EPYC).", "r²SCAN single point with band energies (30 atoms, 32 k-points, bands at 10 k-points): 31 s on 4 vCPUs (AMD EPYC).", "r²SCAN+SOC single point with band energies, 2 runs (30 atoms, 16 k-points): 85 s (bands at 7 k-points) and 11 min (with a search for the band edges over many further k-points) on 16 vCPUs (AMD EPYC).", "Together these used 3.7 vCPU-hours."]}}